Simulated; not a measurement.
{"formula": "SrCu2Si", "space_group": "Pmmn", "property": "relaxed structure and formation energy", "method": {"name": "r²SCAN", "program": "dft", "known_error": "On alloys and other crystals with few anions or none in our tests, it missed measured formation enthalpies by 0.05 eV per atom and volumes by 1.5% on average. Its competing phases and elements may have used any of our builds. Put on one zero, their energies agreed within 0.13 meV per atom in nine of ten, but about one magnetic run in fifty ended in another state."}, "notes": ["The hull is built from a list of measured and predicted phases of these elements, in the same method. Most of those were relaxed by a learned potential and then loosely by DFT, which in a few left the potential's cell as it was.", "In our tests the cohesive energies of 22 transition metals missed by 0.4 eV per atom on average, and a compound carries its elements' errors in proportion.", "The states at the Fermi level are averaged over about 0.1 eV.", "The formation energy is relative to fcc Sr (ferromagnetic in r²SCAN, unlike the real metal; the moments lower that metal by about 8 meV per Sr atom), fcc Cu and diamond Si."], "values": {"formation_energy_eV_per_atom": -0.306, "energy_above_hull_meV_per_atom": 17, "cohesive_energy_eV_per_atom": 3.87, "band_gap_eV": 0.0, "states_at_fermi_level_per_eV_per_atom": 0.28, "unenhanced_sommerfeld_coefficient_mJ_per_K2_per_mol_of_atoms": 0.66, "density_g_per_cm3": 5.18, "volume_Å3_per_atom": 19.45, "magnetic_order": "none", "dimensions_of_bonding": 3, "is_polar": false, "nearest_neighbours_Å": {"Cu–Cu": 2.43, "Cu–Si": 2.45, "Sr–Cu": 3.02}, "neighbours": {"Sr": "8 Cu (2 at 3.02, 2 at 3.23 and 4 at 3.39 Å) and 4 Si (2 at 3.33 and 2 at 3.54 Å) [2 more Si at 3.77 Å]", "Cu": "3 Cu (2 at 2.43 and 1 at 2.49 Å), 3 Si at 2.45 Å and 4 Sr (1 at 3.02, 1 at 3.23 and 2 at 3.39 Å)", "Si": "6 Cu at 2.45 Å and 4 Sr (2 at 3.33 and 2 at 3.54 Å) [2 more Sr at 3.77 Å]"}, "lowest_mixture_of_other_formulas": [{"formula": "Sr2Cu3Si2", "space_group": "R-3m", "share_of_atoms": 0.875, "formation_energy_eV_per_atom": -0.369, "structure_is_from": "our own calculations"}, {"formula": "Cu", "share_of_atoms": 0.125}], "energy_above_that_mixture_meV_per_atom": 17}, "structure": {"origin_choice": 2, "cell": {"a": 4.151, "b": 6.528, "c": 5.742}, "sites": [["Sr", "2a", 0.25, 0.25, 0.1073], ["Cu", "4e", 0.25, 0.0593, 0.5874], ["Si", "2b", 0.25, 0.75, 0.3456]], "relaxed_in": "r²SCAN", "before_relaxation": {"source": "a calculated one from the Alexandria database", "space_group": "Pmmn", "origin_choice": 2, "cell": {"a": 4.189, "b": 6.441, "c": 5.843}, "sites": [["Sr", "2a", 0.25, 0.25, 0.1095], ["Cu", "4e", 0.25, 0.0546, 0.5934], ["Si", "2b", 0.25, 0.75, 0.3333]]}}, "notes_on_the_results": {"notes": ["DFT reaches this structure both by itself and after a learned potential has taken the relaxation's first steps. No distortion of lower symmetry was looked for, except any that an order of spins or orbitals brings, so the crystal may be unstable against one.", "Another structure of this formula, one from Alexandria in space group P6_3/mmc, lies 13 meV per atom below the crystal. That structure has a formation energy of −0.319 eV per atom and 19.5 Å³ per atom, and is listed with 8 atoms in its primitive cell. On its own mesh of k-points, that structure's gap is zero in r²SCAN.", "No lower state came from starting with parallel spins.", "Its electrons could fill whole bands, but these overlap the next by at least 1.42 eV."]}, "run_times": {"relaxation_and_ground_state": ["The learned potential PET-MAD, first guess at the structure, which DFT may not use (8 atoms): 15 s on 4 vCPUs (AMD EPYC).", "r²SCAN single point, 6 runs (8 atoms): from 12 s (60 k-points, spin-polarised) to 21 s (560 k-points) on 4 vCPUs (Intel Xeon), summing to 90 s.", "r²SCAN relaxation, 2 runs (8 atoms): 11 s (240 k-points, 6 steps) and 11 s (560 k-points, 4 steps) on 16 vCPUs (Intel Xeon).", "r²SCAN relaxation (8 atoms, 90 k-points, 4 steps): 10 s on 4 vCPUs (Intel Xeon).", "r²SCAN single point with band energies (8 atoms, 280 k-points, bands at 246 k-points): 8 s on 16 vCPUs (Intel Xeon).", "Together these used 16 vCPU-minutes."]}}